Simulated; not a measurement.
{"formula": "AmSeS", "space_group": "P2_1/c", "property": "plasma frequency and Fermi velocity", "method": {"name": "r²SCAN", "program": "The DFT code and BoltzTraP2 26.3.1", "known_error": "In our tests on 28 metals, its plasma frequencies missed the measured ones by 13% in the median and were mostly too high, most of all in the magnets Fe and FeSn, at 1.7 and 2.6 times the measured."}, "notes": ["BoltzTraP2 interpolated the bands from 562 irreducible k-points. The sums over the Fermi surface are at 300 K, without spin–orbit coupling. The plasma frequency is Drude's, unscreened. All electrons are taken to have one mean free path λ, which isn't calculated. Correlations that make electrons heavier are left out.", "In reality an actinide's 5f bands are much changed by spin–orbit coupling and by correlation, which are left out, so these figures are only a rough guide wherever those bands reach the Fermi level.", "These are the figures of the magnetic order that is given, and can change much with that order.", "The remaining notes are on the crystal's structure and ground state.", "One compound that might be among its lowest competing phases, Am₁₀Se₁₉ (structure by analogy, space group P4_2/n, with 58 atoms in its primitive cell), went uncalculated, so the energy above the hull may be too low.", "Nearly all the compounds of Am from which the hull is built are copies of like elements' compounds, so a missing competing phase is likelier than usual.", "A partly filled 5f shell has several states in r²SCAN, and a calculation can end in one that is up to 0.1 eV per atom above the lowest, with another gap and another ranking of the magnetic orders. In our tests against measurement, r²SCAN bound trivalent americium too weakly, by about 0.8 eV for each Am atom, and tetravalent by 0.4. So it can make americium divalent where it really isn't.", "The ground state's moments on americium are the spins alone, without the orbital moments that spin–orbit coupling brings. In trivalent americium, the usual kind, the orbital moment cancels the spin, so americium may really have no moment.", "r²SCAN puts the filled 5f levels of americium too high and the empty ones too low, which can close a gap, and then makes its magnetic order unreliable.", "r²SCAN can give a metal moments that are too large, or that the real one lacks, and can choose the wrong order."], "structure": {"cell": {"a": 8.386, "b": 4.029, "c": 8.008, "beta": 90.06}, "sites": [["Am", "4e", 0.2024, 0.2405, 0.3727], ["Se", "4e", 0.4991, 0.7069, 0.3789], ["S", "4e", 0.1353, 0.7451, 0.1242]], "relaxed_in": "r²SCAN", "starting_structure": "a guess, made by putting other elements into another crystal's structure, with its cell estimated from like compounds, by learned potentials and a fit to DFT's volumes"}, "values": {"plasma_frequency_eV": 3.21, "rms_fermi_velocity_1e5_m_per_s": 2.83, "resistivity_times_mean_free_path_1e-16_ohm_m2": 22.5, "lowest_plasma_frequency_eV": 1.41, "highest_plasma_frequency_eV": 4.03, "resistivity_times_mean_free_path_along_best_axis_1e-16_ohm_m2": 19.0, "resistivity_times_mean_free_path_along_worst_axis_1e-16_ohm_m2": 31.1, "spin_polarisation_of_current_percent": -46}, "ground_state": {"method": "r²SCAN", "program": "dft", "energy_above_hull_meV_per_atom": 0, "magnetic_order": "ferromagnetic"}, "notes_on_the_results": {"notes": ["The plasma frequency is 4.03 eV along c, 3.56 along b and 1.41 along a, with a root mean square of 3.21.", "The resistivity times λ is 19.0 × 10⁻¹⁶ Ω m² along c, 20.5 along b and 31.1 along a, with a harmonic mean of 22.5.", "The mean plasma frequency is 1.66 eV for the majority spin and 2.74 eV for the minority spin, which add in squares. In these sums the two spins have 1.07 and 0.04 states per eV and atom, with root-mean-square velocities of 1.50 and 12.6 × 10⁵ m/s. With one relaxation time, the current's spin polarisation is 46%, in favour of the minority spin."]}, "run_times": {"this_property": ["r²SCAN single point with band energies, 6 runs (12 atoms, 330 k-points, spin-polarised): from 76 s (bands at 320 k-points) to 2.6 min (bands at 204 k-points) on 16 vCPUs, summing to 12 min.", "BoltzTraP2, band interpolation and Boltzmann transport, 3 runs (12 atoms, 16 bands): from 14 s (562 irreducible k-points) to 20 s (82 irreducible k-points) on 4 vCPUs (Intel Xeon), summing to 52 s.", "Together these used 3.4 vCPU-hours."]}}